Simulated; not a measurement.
{"formula": "Y2CuGa2", "space_group": "C2/m", "property": "surface energy and work function", "of": {"face": "(1 0 0)", "termination": "Ga (out of YGa), with Y (out of YGa) at 0.37 Å and Ga at 1.49 Å beneath it as cut"}, "method": {"name": "r²SCAN on a slab", "program": "dft", "known_error": "In our r²SCAN tests, work functions were 0.2 eV too low on average and up to 0.7 (37 faces of 16 crystals), and five elements' mean surface energies within 21% of measurement; compounds' are untested."}, "notes": ["The surface stress is rough: in our test on one face of a metal, it went from 0.8 to 1.9 N/m with the mesh and the thickness.", "The cut isn't flat, but goes round some atoms.", "The cut breaks 22.1 Y–Ga (3.04 to 3.23 Å), 4.4 Ga–Ga (2.63 to 2.65 Å), 4.4 Y–Cu (3.12 Å) and 4.4 Y–Y (3.49 to 3.69 Å) bonds per nm², for the two new faces together.", "The slab is bare and stoichiometric. A learned potential (PET-OMat) chose its cut and starting positions, from which r²SCAN relaxed it. A reconstruction may have been missed, and no other thickness was tried."], "values": {"surface_energy_J_per_m2": 1.48, "work_function_eV": 3.59, "tensile_surface_stress_averaged_over_directions_N_per_m": 0.4, "outer_atoms_move_out_from_slab_middle_A": {"Ga": -0.25}}, "structure": {"cell": {"a": 10.462, "b": 4.309, "c": 10.502, "beta": 118.26}, "sites": [["Y", "4i", 0.0213, 0, 0.3356], ["Y", "4i", 0.188, 0, 0.1084], ["Cu", "4i", 0.2721, 0, 0.6549], ["Ga", "4i", 0.3562, 0, 0.4357], ["Ga", "4i", 0.4818, 0, 0.1156]], "relaxed_in": "r²SCAN", "starting_structure": "a calculated one from the Alexandria database", "slab": {"atoms": 30, "thickness_A": 13.8, "surface_cell": {"a": 4.31, "b": 10.5, "gamma": 90.0}}}, "ground_state": {"method": "r²SCAN", "program": "dft", "energy_above_hull_meV_per_atom": 16, "magnetic_order": "none"}, "notes_on_the_results": {"notes": ["Another cut of this face gives 1.46 J/m²."]}, "run_times": {"this_property": ["The learned potential PET-OMat, first guess at the structure, which DFT may not use (10 atoms): 9 s on 4 vCPUs (Intel Xeon).", "The learned potential PET-OMat, screening and relaxations of candidate slabs, 3 runs (at most 112 atoms): from 53 s (1 face) to 4.0 min (15 faces) on 16 vCPUs (AMD EPYC), summing to 6.0 min.", "r²SCAN relaxation in a fixed cell, 4 runs (cell with vacuum): from 32 s (20 atoms, 81 k-points, 5 steps) to 2.0 min (30 atoms, 36 k-points, 5 steps) on 16 vCPUs, summing to 3.7 min.", "r²SCAN single point, 7 runs: from 27 s (10 atoms, 1,014 k-points) to 95 s (10 atoms, 1,352 k-points) on 16 vCPUs, summing to 5.6 min.", "Together these used 4.1 vCPU-hours.", "These runs were for 4 cuts of its faces together."]}}